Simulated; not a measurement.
{"formula": "SrCu4P2", "space_group": "P4_2/mnm", "property": "electric field gradients and quadrupole couplings", "method": {"name": "r²SCAN", "program": "dft", "known_error": "In our tests on 74 crystals, 83 quadrupole couplings of various elements lay typically 10% from the measured ones, and within 25% four times in five, though small ones can be far off."}, "notes": ["The gradients are for atoms at rest. Vzz is the tensor's principal value of largest size. A coupling is the size of eQVzz/h, for the isotope's tabulated quadrupole moment Q (Stone, IAEA, INDC(NDS)-0833, 2021)."], "caution": "Some of these results are doubtful; see the notes after them.", "structure": {"cell": {"a": 7.429, "c": 3.808}, "sites": [["Sr", "2a", 0, 0, 0], ["Cu", "8i", 0.1609, 0.5827, 0], ["P", "4f", 0.2793, 0.2793, 0]], "relaxed_in": "r²SCAN", "starting_structure": "a calculated one from the Alexandria database"}, "values": {"sites": {"Sr": {"Vzz_1e21_V_per_m2": -3.91, "asymmetry": 0.34, "isotope": "87Sr", "quadrupole_coupling_size_MHz": 28.8, "highest_NQR_line_MHz": 4.76}, "Cu": {"Vzz_1e21_V_per_m2": 1.45, "asymmetry": 0.2, "Vzz_axis": "at right angles to c", "isotope": "63Cu", "quadrupole_coupling_size_MHz": 7.74, "highest_NQR_line_MHz": 3.89}, "P": {"Vzz_1e21_V_per_m2": -7.25, "asymmetry": 0.59}}}, "ground_state": {"method": "r²SCAN", "program": "dft", "energy_above_hull_meV_per_atom": 34, "magnetic_order": "none"}, "notes_on_the_results": {"notes": ["By Löwdin's projections, Cu's d orbitals hold 9.75 electrons, and dxy + dx²−y² − (dxz + dyz)/2 − dz² is −0.04, with z along the axis of Vzz. These counts move charge from anions to cations, so they compare only between sites with like neighbours, and to about 0.03 electron. A positive imbalance makes Vzz more positive, but uneven p orbitals, which aren't counted, often outweigh it.", "At Sr and P, a coarser mesh of k-points may change the gradient by up to a quarter, or by 0.04 × 10²¹ V/m² where it is small.", "The remaining notes are on the crystal's structure and ground state.", "Another structure of this formula, one from OQMD in space group R-3m, lies 21 meV per atom below the crystal."]}, "run_times": {"this_property": ["r²SCAN single point with electric field gradients (14 atoms, 882 k-points): 19 s on 16 vCPUs (Intel Xeon).", "r²SCAN single point with electric field gradients (14 atoms, 400 k-points): 39 s on 4 vCPUs (Intel Xeon).", "r²SCAN single point (14 atoms, 400 k-points): 56 s on 4 vCPUs (Intel Xeon).", "Together these used 11 vCPU-minutes."]}}